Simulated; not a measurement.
{"formula": "SrAg2SnSe3S", "space_group": "P1", "property": "piezoelectric response", "method": {"name": "r²SCAN+rVV10, from the Berry phases and stresses of strained cells, the Born charges and the vibrations at Γ, at 0 K, with the response to a field in r²SCAN", "program": "dft", "known_error": "In our tests of r²SCAN on three crystals like wurtzite, d₃₃ was 2 to 20% from the measured one, and a soft crystal's coefficients, or those whose electrons' and atoms' parts largely cancel, can be much further off."}, "notes": ["The coefficients are the independent ones of one domain, in Voigt's notation, with x along a and y in the plane of a and b. e is for a held strain, and d for a free crystal. Both change sign in the inverted crystal.", "The values leave out spin–orbit coupling.", "The remaining notes are on the crystal's structure and ground state.", "r²SCAN+rVV10 puts Cu's and Ag's filled d levels too high, so such a compound's gap is typically 0.6 to 1.1 eV too narrow, and can close."], "values": {"largest_longitudinal_e_C_per_m2": 0.38, "largest_longitudinal_d_pC_per_N": 15.8, "largest_shear_d_pC_per_N": 25.4, "size_of_hydrostatic_d_pC_per_N": 4.0, "largest_longitudinal_g_mV_m_per_N": 97.4, "largest_thickness_coupling_k2_percent": 1.4, "largest_shear_thickness_coupling_k2_percent": 3.6, "largest_clamped_film_e31f_C_per_m2": 0.44, "largest_harvesting_figure_GPa": 1.2, "e_C_per_m2": {"e11": -0.17, "e12": -0.03, "e13": -0.16, "e14": -0.03, "e15": -0.21, "e16": -0.12, "e21": 0.02, "e22": -0.09, "e23": -0.05, "e24": 0.08, "e25": -0.09, "e26": 0.02, "e31": 0.05, "e32": 0.03, "e33": -0.01, "e34": 0.09, "e35": -0.1, "e36": -0.1}, "d_pC_per_N": {"d11": -2.4, "d12": 3.9, "d13": -5.2, "d14": 1.5, "d15": -23.4, "d16": -5.2, "d21": 1.1, "d22": -0.8, "d23": -1.7, "d24": 7.7, "d25": -10.7, "d26": 2.4, "d31": 1.1, "d32": 1.5, "d33": -1.7, "d34": 8.2, "d35": -12.2, "d36": -4.9}}, "structure": {"cell": {"a": 6.435, "b": 6.463, "c": 6.484, "alpha": 104.26, "beta": 111.33, "gamma": 113.18}, "sites": [["Ag", "1a", 0, 0, 0], ["Ag", "1a", 0.0037, 0.6145, 0.647], ["Sr", "1a", 0.5048, 0.8215, 0.3325], ["Sn", "1a", 0.4916, 0.3194, 0.8288], ["Se", "1a", 0.4995, 0.9376, 0.854], ["Se", "1a", 0.5004, 0.3449, 0.4483], ["Se", "1a", 0.9067, 0.7069, 0.2103], ["S", "1a", 0.1046, 0.2967, 0.8168]], "relaxed_in": "r²SCAN+rVV10", "starting_structure": "a calculated one from the Open Quantum Materials Database"}, "ground_state": {"method": "r²SCAN+rVV10", "program": "dft", "energy_above_hull_meV_per_atom": 19, "magnetic_order": "none"}, "notes_on_the_results": {"notes": ["Elastic constants, with the atoms free and no field: C₁₁ = 62.4, C₁₂ = 39.1, C₁₃ = 27.2, C₂₂ = 80.5, C₂₃ = 30.8, C₃₃ = 50.5, C₄₄ = 14.1, C₅₅ = 10.1 and C₆₆ = 18.6 GPa, among others.", "The longitudinal e is largest in size along (x, y, z) = (0.81, 0.22, 0.54), at −0.38 C/m². Of that, +0.04 comes from the electrons with the atoms held, and −0.42 from the atoms' shifts, to which the vibration at 340 cm⁻¹ (82% S and 17% Sn, by kinetic energy) gives −0.22.", "A plate's most nearly longitudinal thickness vibration has a coupling k² of up to 1.4%, with the plate's normal along (x, y, z) = (0.77, 0.06, 0.63). Along it, the static permittivity with the cell held is 17.3, and the stiffness against stretching is 52 GPa. A shear thickness vibration's k² is up to 3.6%, with the normal along (x, y, z) = (0.99, 0.09, 0.13). Its motion is along (x, y, z) = (−0.05, −0.16, 0.99), with an e of 0.22 C/m² in size and a stiffness at zero field of 10.0 GPa. The static permittivity along that normal is 14.4.", "In a film that its substrate holds in the plane, the transverse coefficient e₃₁,f, which is the charge on its faces for a stretch in the plane, is up to 0.44 C/m² in size, with the film's normal along (x, y, z) = (0.71, 0.23, 0.66). With that normal, e₃₁,f is +0.44 C/m² for a stretch along (x, y, z) = (0.67, −0.50, −0.54), against +0.12 for one across that. Of the +0.44, +0.08 comes from the electrons with the atoms held, and +0.36 from the atoms' shifts, to which the vibration at 65 cm⁻¹ (46% Sr, 24% Sn and 23% Se, by kinetic energy) gives +0.26. The harvesting figure e₃₁,f²/ε is up to 1.2 GPa, with the normal along (x, y, z) = (0.73, 0.24, 0.64), where the film's relative permittivity is 17.8.", "In size, the largest longitudinal d is 15.8 pC/N, along (x, y, z) = (0.74, 0.09, 0.67). The largest voltage coefficient g of a plate with electrodes on its faces, which is d over the free crystal's permittivity, both along its normal, is 97.4 mV m/N, along (x, y, z) = (0.76, 0.08, 0.64). The largest shear coefficient of any cut is 25.4 pC/N in size, with the field along (x, y, z) = (0.99, 0.06, 0.14), and the shear in a plane that contains the field. The hydrostatic coefficient, which is the polarisation that an equal pressure on all sides gives, is 4.0 pC/N in size."]}, "run_times": {"this_property": ["r²SCAN+rVV10 finite-difference Γ-point phonons with their ground state (8 atoms, 6×6×6 k-mesh): 10 min on 16 vCPUs (Intel Xeon).", "r²SCAN DFPT permittivity and Born charges with their ground state (8 atoms, 6×6×6 k-mesh, further k-points of its own for the field's response): 3.5 min on 16 vCPUs (Intel Xeon).", "r²SCAN+rVV10 single point with Berry-phase polarisation, 13 runs (8 atoms, 7×7×7 k-mesh): 18 to 46 s each on 16 vCPUs, summing to 7.5 min.", "Together these used 5.6 vCPU-hours."]}}